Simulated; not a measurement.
{"formula": "Ga8SbAs7", "space_group": "F-43m", "property": "spin–orbit splittings at the band edges", "method": {"name": "r²SCAN with spin–orbit coupling", "program": "dft", "known_error": "In our tests on 11 semiconductors with no atom heavier than tellurium, r²SCAN's split-off energies were typically 5% under the measured ones (in Carrier and Wei, arXiv:cond-mat/0403409), while its gaps are usually too narrow, and its spin splittings have had only one test against measurement (Sakano et al., arXiv:1205.3005)."}, "notes": ["The bands, and so the gap, were made self-consistent with spin–orbit coupling, with no atom moved.", "The remaining notes are on the crystal's structure and ground state.", "With spin–orbit coupling a gap in r²SCAN is usually too narrow, so it needn't be nearer the real one than the gap without."], "caution": "The crystal's structure or ground state is in some doubt; see the notes after the results.", "values": {"r²SCAN_gap_without_the_coupling_eV": 0.55, "r²SCAN_gap_with_the_coupling_eV": 0.41, "valence_top_at": "Γ", "conduction_bottom_at": "Γ", "valence_split_off_energy_eV": 0.41, "valence_spin_splitting_meV": 0, "conduction_spin_splitting_meV": 0, "conduction_spin_splitting_coefficient_α_eV_Å": "under 0.05"}, "structure": {"cell": {"a": 11.455}, "sites": [["Ga", "16e", 0.1295, 0.1295, 0.1295], ["Ga", "16e", 0.6247, 0.6247, 0.6247], ["Sb", "4a", 0, 0, 0], ["As", "4b", 0.5, 0.5, 0.5], ["As", "24g", 0.0001, 0.25, 0.25]], "relaxed_in": "r²SCAN", "starting_structure": "an ordered model of a disordered alloy, made by putting other elements into a structure from the Materials Project or the Crystallography Open Database and relaxing it with the learned potential PET-OMat"}, "ground_state": {"method": "r²SCAN", "program": "dft", "energy_above_hull_meV_per_atom": 18, "magnetic_order": "none"}, "notes_on_the_results": {"notes": ["Without the coupling, the valence edge at Γ is a threefold level. With it, the edge there is fourfold, counting spins, and a twofold level lies 411 meV lower, which is the split-off energy.", "Without the coupling, the conduction edge isn't a threefold level that lies clear of the other bands, so it gets no split-off energy.", "Spins at the valence edge: the band's two branches lie within 1 meV of each other. At Γ the level is fourfold, or nearly, so no one linear coefficient describes it.", "Spins at the conduction edge: the band's two branches lie within 1 meV of each other. Near Γ they have no splitting that is linear in k, or one with a coefficient under 0.05 eV Å.", "The remaining notes are on the crystal's structure and ground state.", "Without spin–orbit coupling, a narrow gap in r²SCAN of a compound of Sb, Te, Hg or Tl can be too wide as well as too narrow."]}, "run_times": {"this_property": ["r²SCAN+SOC single point with band energies (16 atoms, 4×4×4 k-mesh, with a search for the band edges over many further k-points): 37 s on 16 vCPUs (AMD EPYC)."]}}